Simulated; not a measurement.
{"formula": "YbHgF4", "space_group": "P4/mmm", "property": "plasma frequency and Fermi velocity", "method": {"name": "r²SCAN", "program": "The DFT code and BoltzTraP2 26.3.1", "known_error": "In our tests on 28 metals, its plasma frequencies missed the measured ones by 13% in the median and were mostly too high, most of all in the magnets Fe and FeSn, at 1.7 and 2.6 times the measured."}, "notes": ["BoltzTraP2 interpolated the bands from 220 irreducible k-points. The sums over the Fermi surface are at 300 K, without spin–orbit coupling. The plasma frequency is Drude's, unscreened. All electrons are taken to have one mean free path λ, which isn't calculated. Correlations that make electrons heavier are left out.", "These are the figures of the magnetic order that is given, and can change much with that order.", "The remaining notes are on the crystal's structure and ground state.", "r²SCAN binds trivalent Yb too weakly, by about 0.6 eV for each Yb atom beyond its usual error, and divalent YbCl₂ by 0.4, in our tests against measurement. It also puts Yb's filled 4f levels too high, which narrows the gap of a compound of divalent Yb or closes it.", "r²SCAN can give a metal moments that are too large, or that the real one lacks, and can choose the wrong order."], "caution": "The crystal's structure or ground state is in some doubt; see the notes after the results.", "structure": {"cell": {"a": 3.826, "c": 6.004}, "sites": [["Yb", "1a", 0, 0, 0], ["Hg", "1d", 0.5, 0.5, 0.5], ["F", "4i", 0, 0.5, 0.2122]], "relaxed_in": "r²SCAN", "starting_structure": "a calculated one from the Open Quantum Materials Database"}, "values": {"plasma_frequency_eV": 1.88, "rms_fermi_velocity_1e5_m_per_s": 1.22, "resistivity_times_mean_free_path_1e-16_ohm_m2": 31.2, "lowest_plasma_frequency_eV": 1.17, "highest_plasma_frequency_eV": 2.15, "resistivity_times_mean_free_path_along_best_axis_1e-16_ohm_m2": 24.2, "resistivity_times_mean_free_path_along_worst_axis_1e-16_ohm_m2": 73.2, "spin_polarisation_of_current_percent": 28}, "ground_state": {"method": "r²SCAN", "program": "dft", "energy_above_hull_meV_per_atom": 185, "magnetic_order": "ferromagnetic", "kind_of_order_is_decided_in_this_method": false}, "notes_on_the_results": {"notes": ["The plasma frequency is 2.15 eV in the ab plane and 1.17 along c, with a root mean square of 1.88.", "The resistivity times λ is 24.2 × 10⁻¹⁶ Ω m² in the ab plane and 73.2 along c, with a harmonic mean of 31.2.", "The mean plasma frequency is 1.51 eV for the majority spin and 1.13 eV for the minority spin, which add in squares. In these sums the two spins have 0.09 and 1.24 states per eV and atom, with root-mean-square velocities of 3.67 and 0.76 × 10⁵ m/s. With one relaxation time, the current's spin polarisation is 28%, in favour of the majority spin.", "The remaining notes are on the crystal's structure and ground state.", "The magnetic order is undecided, since the lowest states are too close to rank with confidence.", "With an open 4f shell on Yb, the crystal may really have a gap: in our tests r²SCAN left none in NaYbS₂, to which HSE06 gave 2.2 eV."]}, "run_times": {"this_property": ["r²SCAN single point with band energies (6 atoms, 968 k-points, bands at 90 k-points, spin-polarised): 29 s on 4 vCPUs (Intel Xeon).", "r²SCAN single point with band energies, 2 runs (6 atoms, 968 k-points, spin-polarised): 5 s (bands at 220 k-points) and 15 s (bands at 320 k-points) on 16 vCPUs.", "BoltzTraP2, band interpolation and Boltzmann transport, 2 runs (6 atoms, 3 bands): 3 s (90 irreducible k-points) and 3 s (220 irreducible k-points) on 4 vCPUs (AMD EPYC).", "Together these used 7.7 vCPU-minutes."]}}